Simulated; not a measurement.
{"formula": "PbBPO5", "space_group": "P3_121", "property": "second-order optical susceptibility", "method": {"name": "r²SCAN perturbation theory to third order, for the electrons at low frequency with the ions held", "program": "The DFT code for the response for the crystal's structure, with our own scripts for the figures over directions", "known_error": "In our tests on 17 crystals with gaps over 1.5 eV in r²SCAN, a main entry was typically 15% from the one measured with infrared light and at worst 3 times it, in NaNO₂, and small entries were far rougher."}, "notes": ["The response has local fields but no excitons, and keeps r²SCAN's own gap, which is about 5.2 eV on its k-mesh, though a mesh can miss the band edges.", "d is half of χ⁽²⁾, in Voigt's notation with x along a and z along c. Symmetry, and Kleinman's at low frequency, gives the entries that aren't listed, and all change sign in the inverted crystal.", "A powder's d is Kurtz and Perry's root mean square over orientations, which ignores phase matching. The largest d is a size, without its sign.", "Miller's ratio is the powder's d over the cube of the mean linear susceptibility.", "The tests that give the known error had no compound of Pb.", "The values leave out spin–orbit coupling.", "The remaining notes are on the crystal's structure and ground state.", "The gap in r²SCAN is typically 20 to 30% too narrow, by our tests.", "With spin–orbit coupling a gap in r²SCAN is usually too narrow, so it needn't be nearer the real one than the gap without."], "caution": "Some of these results are doubtful; see the notes after them.", "values": {"powder_d_pm_per_V": 0.05, "largest_d_with_pump_and_harmonic_polarised_alike_pm_per_V": 0.07, "light_polarised_for_that_d": "along a", "d_pm_per_V": {"d11": -0.07}, "refractive_indices_for_light_polarised": {"across c": 1.843, "along c": 1.88}, "miller_ratio_pm_per_V": 0.004}, "structure": {"cell": {"a": 6.929, "c": 6.875}, "sites": [["Pb", "3a", 0.3897, 0, "1/3"], ["B", "3a", 0.902, 0, "1/3"], ["P", "3b", 0.4009, 0, "5/6"], ["O", "3b", 0.9564, 0, "5/6"], ["O", "6c", 0.1381, 0.5824, 0.3102], ["O", "6c", 0.1473, 0.3328, 0.0396]], "relaxed_in": "r²SCAN", "starting_structure": "a calculated one from the Materials Project"}, "ground_state": {"method": "r²SCAN", "program": "dft", "energy_above_hull_meV_per_atom": 0, "magnetic_order": "none"}, "notes_on_the_results": {"notes": ["A vibration at Γ is imaginary, at 33i cm⁻¹, so in r²SCAN the crystal would distort, unless zero-point motion or heat holds it. The values are for the structure as it stands.", "The structure was relaxed with older ones."]}, "run_times": {"this_property": ["r²SCAN DFPT Raman tensors and χ⁽²⁾ with their ground state (24 atoms, 3×3×3 k-mesh, further k-points of its own for the field's response): 87 s on 16 vCPUs (Intel Xeon)."]}}